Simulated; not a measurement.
{"material": "amorphous SiO₂/largely crystalline HfO₂ with an oxide layer of Pm, at 10.9×10¹⁴ cations/cm²", "family": "thinner and thicker dipole layers between amorphous silica and largely crystalline hafnia", "design": {"dopant": "Pm", "codopant": null, "share": 50, "cations": 12}, "added_cations_1e14_per_cm2": {"Pm": 10.88}, "method": "Learned potentials made this structure. NEP89 quenched the two films, and PET-MAD relaxed them, and then, with every mass set to 25 u, melted the middle of the stack at 5000 K, held it at 3200 K for 4.5 ps, cooled it to 1400 K in 9 ps and then to 100 K, and relaxed it. r²SCAN in our DFT code at 500 eV (PAW, Γ point, dipole correction) then relaxed it for up to 12 steps, towards 0.12 eV/Å. Atoms tagged 0 stayed where the potentials put them, and those tagged 2 moved as one body. The undoped stacks' and crystalline oxides' values were calculated beforehand in our DFT code, with the same PAW files. A threshold shift is the vacuum step of a blank, which is the same stack with a layer of HfO₂, less this stack's. The learned potential is poor for open 4f shells, so it melted La in place of Pm, and only the DFT relaxation tells the two apart. There Pm is trivalent, with its 4f electrons held in the core, so their levels are left out of the gap. The blank's layer has as many cations as this one. What HSE06 adds to the blank is taken from a blank with eight. No cell was tested for whether bonds still join the silica to the hafnia.", "check_against_measurements": "At this dose the method failed its check. With La, Al and Y, mean shifts from the blank were 0.37 V off, where predicting no shift gives 0.29, though the three came out in the measured order. From the stack with no layer, which wasn't the check's zero, they were 0.20 V off. The measured values were interpolated or scaled from other doses, and the other elements and quantities are unchecked at this one. No measured shift was compared for Pm.", "limits": "There is no silicon channel, gate metal or fixed charge, and the layer was put at the interface by hand. The potentials have no explicit long-range electrostatics. PET-MAD's energies favour large dipoles more than r²SCAN's do, so it probably exaggerates differences between layers. The slab's free faces can set its gap. The melt's height is fixed by an assumed volume for each oxide, which the added thickness mostly repeats.", "note": "This is one small glass. Its step scatters from glass to glass by 0.6 to 1.2 V, depending on the layer, so only the mean of many is a prediction. A state's shares are as our DFT code divides it among the atoms, and another division would give other shares.", "caution": "Some of these results are doubtful; see the notes after them.", "zero_of_the_shifts": "The blank only adds HfO₂ to HfO₂, which should shift nothing, yet its vacuum step lies 0.41 ± 0.05 V from that of the stack with no layer, for an unknown cause. So the zero of these shifts is unsure by about that much, and those from the blank were mostly more negative than the measured ones.", "threshold_shift_of_all_cells_V": {"mean": -0.833, "standard_error": 0.078, "cells": 128, "mean_from_the_stack_with_no_layer": -0.423}, "r2SCAN": {"vacuum_step_hafnia_less_silica_eV": -0.178, "slab_gap_eV": 4.056, "highest_filled_state_shares": {"Si": 0.0, "O": 0.95, "Hf": 0.02, "Pm": 0.03}, "lowest_empty_state_shares": {"Si": 0.12, "O": 0.61, "Hf": 0.0, "Pm": 0.27}, "threshold_shift_V": -1.326, "largest_force_left_eV_per_angstrom": 0.098, "dopants": {"Pm": {"effective_coordination_number": 5.71, "oxygen_bond_angstrom": 2.377, "share_of_its_oxygens_on_Si": 0.42, "share_of_its_oxygens_on_Hf": 0.45}}, "Si_O_Si_bridges": 42, "oxygens_on_one_Si": 12, "O_O_bonds": 0}, "structure_from_the_learned_potentials": {"cell_angstrom": [10.5, 10.5, 31.0], "elements": "Si O Si O O O O O O Si O O Si O O O Si O O O Si O O O Si O O O O O Si O Si Si Si Si Si Si O O O O O Si Si O O O Si O O Si O Si Si O O Si O Si O O O O Si O O O O O Si O O Hf O O O O O O O O Hf Hf O Hf O O Hf O O O O O O O O O Hf Hf Hf Hf Hf Hf Hf O Hf O O O O O Hf Hf Hf Hf O O O Hf O O O Hf O O O Hf O O O O O Hf Hf O O O O Hf O Hf O O Pm O O O Pm O O Pm O Pm Pm O O O Pm O O Pm Pm O O O O Pm Pm O Pm O Pm O", "tags": "001010011000010001111111000001010000111000110110110101100110010001101110211221221112112121212112221212111221111211212211222211222212122112121221111111111111111111111111111111", "positions_angstrom": [[4.132, 8.754, 6.004], [2.688, 8.373, 5.303], [8.366, 7.935, 14.091], [7.721, 10.191, 6.366], [7.54, 1.31, 14.993], [3.812, 10.216, 6.612], [1.936, 1.716, 6.123], [4.584, 1.813, 10.293], [4.199, 9.472, 12.142], [5.612, 3.394, 6.716], [0.353, 2.418, 8.213], [10.269, 0.332, 6.719], [8.254, 7.881, 8.54], [9.462, 2.878, 10.398], [8.756, 3.938, 7.975], [3.432, 5.638, 8.423], [9.342, 2.672, 8.806], [2.242, 2.948, 10.421], [8.53, 5.244, 11.046], [6.662, 3.096, 10.794], [4.103, 9.951, 13.718], [2.235, 6.299, 14.881], [8.212, 3.169, 12.72], [7.766, 7.132, 12.756], [0.407, 1.832, 6.674], [3.043, 1.366, 8.392], [9.001, 9.326, 8.523], [4.945, 4.82, 6.293], [0.233, 7.231, 5.624], [8.114, 9.543, 13.647], [9.237, 6.753, 6.063], [3.181, 8.125, 9.913], [8.638, 3.799, 6.348], [2.546, 6.866, 9.048], [3.883, 5.871, 6.868], [1.753, 7.31, 6.15], [8.507, 6.835, 11.322], [6.7, 2.608, 12.357], [1.761, 8.606, 12.069], [9.83, 2.774, 5.847], [2.514, 5.866, 5.972], [5.71, 3.415, 8.321], [2.93, 10.484, 20.013], [2.838, 4.429, 10.884], [7.04, 8.724, 6.147], [3.337, 8.776, 14.586], [9.98, 7.857, 14.033], [8.46, 1.379, 8.328], [5.341, 3.209, 9.889], [2.763, 4.592, 12.475], [4.424, 7.41, 6.893], [7.036, 0.255, 13.904], [5.634, 8.903, 5.342], [2.959, 7.509, 15.641], [9.213, 3.92, 11.643], [9.16, 6.843, 7.686], [8.917, 5.226, 5.635], [3.013, 1.574, 9.97], [7.771, 7.472, 10.014], [3.354, 1.25, 6.824], [6.888, 8.104, 7.668], [9.975, 7.469, 11.345], [7.098, 3.296, 6.051], [4.581, 2.198, 6.312], [8.854, 0.055, 7.478], [1.996, 5.81, 10.293], [2.431, 0.192, 10.629], [1.863, 7.658, 7.77], [4.403, 4.416, 10.42], [4.397, 6.963, 16.216], [2.939, 9.188, 11.149], [8.114, 7.74, 5.4], [9.236, 1.569, 25.643], [6.949, 1.55, 20.353], [8.283, 3.269, 20.052], [6.427, 1.567, 25.693], [9.237, 5.072, 25.641], [0.124, 8.547, 21.384], [1.497, 3.318, 23.882], [3.992, 8.568, 25.644], [5.403, 1.58, 21.78], [8.117, 5.044, 21.974], [9.113, 10.488, 18.189], [0.031, 10.316, 25.27], [8.145, 1.59, 22.033], [4.325, 3.336, 21.568], [3.987, 1.574, 25.639], [8.127, 8.544, 22.003], [7.864, 1.569, 24.17], [5.616, 10.447, 19.877], [4.028, 6.817, 23.684], [5.334, 5.288, 21.173], [9.243, 8.57, 25.644], [7.986, 6.833, 19.998], [2.904, 5.057, 22.024], [3.984, 5.072, 25.645], [6.426, 5.067, 25.694], [4.022, 3.325, 23.684], [7.048, 4.891, 20.148], [5.281, 6.818, 25.27], [6.79, 8.631, 20.09], [2.616, 5.07, 24.168], [9.6, 3.318, 21.613], [9.487, 6.837, 21.486], [4.076, 6.939, 21.615], [6.747, 3.319, 23.88], [0.034, 6.818, 25.266], [1.94, 1.586, 18.16], [2.957, 6.687, 19.975], [0.186, 1.537, 21.842], [3.03, 3.239, 20.077], [9.273, 3.317, 23.686], [1.609, 5.081, 20.28], [1.606, 1.573, 20.336], [7.864, 5.069, 24.17], [4.225, 10.304, 21.549], [9.276, 10.317, 23.686], [1.177, 5.069, 25.691], [9.172, 3.983, 16.218], [9.578, 10.251, 21.608], [1.177, 1.567, 25.697], [6.433, 8.57, 25.696], [6.75, 10.318, 23.878], [5.276, 3.319, 25.268], [5.401, 8.49, 21.572], [5.461, 7.632, 18.898], [6.752, 6.82, 23.883], [5.284, 10.317, 25.268], [1.5, 10.319, 23.882], [4.027, 10.315, 23.687], [0.099, 0.204, 19.685], [9.277, 6.82, 23.684], [5.711, 3.188, 19.845], [2.619, 8.57, 24.17], [2.613, 1.569, 24.171], [2.886, 1.581, 22.038], [6.926, 5.14, 18.143], [1.503, 6.82, 23.876], [0.462, 3.317, 19.964], [0.027, 3.317, 25.27], [7.383, 1.369, 18.24], [7.869, 8.569, 24.171], [1.184, 8.567, 25.693], [2.921, 8.605, 22.049], [4.211, 1.652, 18.28], [4.093, 0.078, 16.778], [1.551, 2.676, 15.411], [9.981, 1.106, 16.797], [5.641, 8.91, 16.79], [4.7, 3.478, 16.679], [0.135, 6.476, 19.675], [3.569, 3.309, 14.451], [0.337, 0.422, 13.931], [1.097, 6.341, 12.872], [4.33, 5.583, 18.078], [10.166, 8.797, 17.801], [2.194, 8.277, 16.842], [7.681, 7.612, 15.5], [1.488, 8.546, 19.312], [5.594, 3.146, 13.346], [10.464, 4.194, 12.595], [9.856, 2.434, 14.508], [7.12, 3.126, 16.773], [3.382, 0.848, 14.009], [0.159, 5.099, 21.807], [8.172, 10.298, 20.153], [6.881, 0.975, 12.445], [8.832, 6.956, 17.594], [1.743, 0.159, 15.935], [2.056, 4.972, 18.237], [0.618, 3.384, 17.475], [7.615, 8.949, 18.06], [10.26, 9.717, 12.256], [5.656, 9.956, 14.298]]}, "structure_after_r2SCAN": {"cell_angstrom": [10.5, 10.5, 31.0], "elements": "Si O Si O O O O O O Si O O Si O O O Si O O O Si O O O Si O O O O O Si O Si Si Si Si Si Si O O O O O Si Si O O O Si O O Si O Si Si O O Si O Si O O O O Si O O O O O Si O O Hf O O O O O O O O Hf Hf O Hf O O Hf O O O O O O O O O Hf Hf Hf Hf Hf Hf Hf O Hf O O O O O Hf Hf Hf Hf O O O Hf O O O Hf O O O Hf O O O O O Hf Hf O O O O Hf O Hf O O Pm O O O Pm O O Pm O Pm Pm O O O Pm O O Pm Pm O O O O Pm Pm O Pm O Pm O", "tags": "001010011000010001111111000001010000111000110110110101100110010001101110211221221112112121212112221212111221111211212211222211222212122112121221111111111111111111111111111111", "positions_angstrom": [[4.132, 8.754, 6.004], [2.688, 8.373, 5.303], [8.428, 7.969, 13.874], [7.721, 10.191, 6.366], [7.844, 1.304, 14.744], [3.812, 10.216, 6.612], [1.936, 1.716, 6.123], [4.607, 1.84, 10.29], [4.339, 9.555, 11.955], [5.612, 3.394, 6.716], [0.353, 2.418, 8.213], [10.269, 0.332, 6.719], [8.254, 7.881, 8.54], [9.531, 2.843, 10.378], [8.756, 3.938, 7.975], [3.432, 5.638, 8.423], [9.342, 2.672, 8.806], [2.27, 2.966, 10.442], [8.64, 5.232, 10.895], [6.702, 3.203, 10.768], [4.297, 10.126, 13.503], [2.17, 6.669, 14.714], [8.394, 3.205, 12.647], [7.828, 7.046, 12.649], [0.407, 1.832, 6.674], [3.043, 1.366, 8.392], [9.001, 9.326, 8.523], [4.945, 4.82, 6.293], [0.233, 7.231, 5.624], [8.25, 9.553, 13.294], [9.237, 6.753, 6.063], [3.252, 8.132, 9.833], [8.638, 3.799, 6.348], [2.546, 6.866, 9.048], [3.883, 5.871, 6.868], [1.753, 7.31, 6.15], [8.591, 6.813, 11.226], [6.863, 2.701, 12.313], [1.9, 8.528, 12.0], [9.83, 2.774, 5.847], [2.514, 5.866, 5.972], [5.71, 3.415, 8.321], [3.13, 10.716, 19.475], [2.866, 4.457, 10.888], [7.04, 8.724, 6.147], [3.437, 9.048, 14.374], [10.041, 7.863, 13.876], [8.46, 1.379, 8.328], [5.363, 3.238, 9.893], [2.858, 4.691, 12.471], [4.424, 7.41, 6.893], [7.231, 0.295, 13.671], [5.634, 8.903, 5.342], [3.024, 7.805, 15.426], [9.354, 3.964, 11.555], [9.16, 6.843, 7.686], [8.917, 5.226, 5.635], [3.033, 1.588, 9.976], [7.759, 7.459, 9.991], [3.354, 1.25, 6.824], [6.888, 8.104, 7.668], [10.05, 7.457, 11.228], [7.098, 3.296, 6.051], [4.581, 2.198, 6.312], [8.854, 0.055, 7.478], [2.003, 5.825, 10.294], [2.431, 0.187, 10.594], [1.863, 7.658, 7.77], [4.418, 4.444, 10.401], [4.455, 7.183, 15.937], [3.026, 9.19, 11.073], [8.114, 7.74, 5.4], [9.464, 1.846, 25.09], [7.168, 1.835, 19.826], [8.489, 3.55, 19.536], [6.655, 1.844, 25.14], [9.465, 5.348, 25.088], [0.323, 8.809, 20.88], [1.725, 3.595, 23.329], [4.22, 8.844, 25.091], [5.617, 1.862, 21.23], [8.331, 5.33, 21.432], [9.295, 10.726, 17.693], [0.259, 10.593, 24.717], [8.375, 1.867, 21.494], [4.534, 3.622, 21.023], [4.215, 1.851, 25.086], [8.331, 8.81, 21.452], [8.092, 1.846, 23.617], [5.817, 10.713, 19.344], [4.256, 7.094, 23.131], [5.534, 5.561, 20.612], [9.471, 8.847, 25.091], [8.204, 7.099, 19.469], [3.116, 5.341, 21.46], [4.212, 5.348, 25.092], [6.654, 5.344, 25.142], [4.25, 3.602, 23.131], [7.259, 5.161, 19.617], [5.509, 7.095, 24.717], [7.011, 8.903, 19.643], [2.844, 5.346, 23.615], [9.826, 3.584, 21.071], [9.71, 7.092, 20.96], [4.292, 7.23, 21.037], [6.975, 3.595, 23.328], [0.262, 7.095, 24.713], [2.206, 1.847, 17.657], [3.138, 6.971, 19.407], [0.414, 1.811, 21.306], [3.262, 3.491, 19.528], [9.501, 3.594, 23.134], [1.812, 5.363, 19.712], [1.833, 1.824, 19.789], [8.092, 5.346, 23.617], [4.429, 10.573, 21.01], [9.504, 10.594, 23.133], [1.405, 5.346, 25.138], [9.403, 4.065, 15.805], [9.807, 10.537, 21.074], [1.405, 1.844, 25.144], [6.661, 8.847, 25.143], [6.978, 10.594, 23.325], [5.504, 3.596, 24.715], [5.614, 8.793, 21.104], [5.658, 7.792, 18.546], [6.98, 7.096, 23.33], [5.512, 10.594, 24.715], [1.728, 10.596, 23.329], [4.255, 10.592, 23.134], [0.322, 0.446, 19.165], [9.505, 7.097, 23.131], [5.917, 3.466, 19.303], [2.847, 8.846, 23.617], [2.841, 1.846, 23.618], [3.105, 1.85, 21.487], [7.147, 5.376, 17.606], [1.731, 7.097, 23.323], [0.672, 3.574, 19.411], [0.255, 3.594, 24.717], [7.578, 1.689, 17.728], [8.096, 8.846, 23.618], [1.411, 8.844, 25.14], [3.121, 8.869, 21.485], [4.467, 1.883, 17.883], [4.389, 0.343, 16.385], [1.735, 2.859, 15.042], [10.293, 1.336, 16.397], [5.734, 9.054, 16.508], [4.878, 3.684, 16.336], [0.329, 6.744, 19.134], [3.782, 3.389, 14.248], [0.597, 0.477, 13.744], [1.147, 6.379, 12.774], [4.539, 5.746, 17.668], [10.3, 9.022, 17.374], [2.387, 8.675, 16.631], [7.69, 7.77, 15.271], [1.623, 8.801, 18.868], [5.893, 3.283, 13.411], [10.623, 4.277, 12.451], [10.074, 2.437, 14.268], [7.3, 3.387, 16.287], [3.648, 1.074, 13.706], [0.378, 5.362, 21.266], [8.38, 10.588, 19.642], [6.957, 1.067, 12.264], [8.942, 7.241, 17.215], [2.036, 0.458, 15.668], [2.281, 5.196, 17.7], [0.843, 3.608, 17.017], [7.734, 9.225, 17.606], [10.461, 9.641, 12.233], [5.846, 10.019, 14.092]]}, "notes_on_the_results": {"known_limit": "Where our DFT code holds a lanthanide's 4f shell in the core, it uses pslibrary's PAW files with an added f projector. That projector was set by agreement with VASP, so a repeat in VASP isn't wholly independent. "}, "run_times": ["melt and quench of 2 cells with the learned potential PET-MAD, 64 runs (174 atoms): 4,081 to 6,000 s each on 4 vCPUs (AMD EPYC).", "r²SCAN relaxation in our DFT code, 128 runs (174 atoms): 169 to 997 s each on 16 vCPUs (AMD EPYC, Intel Xeon).", "HSE06 single point in our DFT code, 4 runs (174 atoms): 548 to 1,548 s each on 16 vCPUs (AMD EPYC, Intel Xeon)."]}